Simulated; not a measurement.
{"step": "cyclo[CCH2CH(O)CHCHCH]* → cyclo[CCHCH(O)CHCHCH]* + H*", "face": "Mo(110)", "about": "Part of a network of reactions for the thermal atomic layer deposition of Mo on itself. The slab was cut from the crystal at rev-vdW-DF2's lattice (a = 3.149 Å), and is 6.7 Å thick, with its lowest 50% of atoms held. In rev-vdW-DF2's tests of this slab with Cl, CO and an adatom, a finer k-mesh than the energies' moved an energy of adsorption by up to 0.03 eV (1.5%), a wider cell (where the site was the same) by 0.02 eV (0.8%), and more held layers by 0.02 eV (0.9%), where the percentages are of those energies' mean size. ", "method": "Plane-wave PAW DFT in our DFT code. rev-vdW-DF2 made the structures and vibrations, from starts that learned potentials proposed, and r²SCAN+rVV10, optB88-vdW and RPBE are single points on those structures. optB88-vdW is close kin to rev-vdW-DF2, so their agreement shows little, and RPBE has no dispersion, so it binds large fragments too weakly. A star marks what is adsorbed. Each fragment is alone in its cell on a clean face, where a film that grows is crowded and rough. Energies are electronic, with no zero-point energy unless they say so. The slab is Mo64, with its lowest 32 atoms held, in a cell of 1.12 nm² by 22.5 Å, with a dipole correction. Its k-mesh is 2×2 shifted for structures and 3×3 for energies, which are extrapolated from a Gaussian smearing of 0.2 eV. Each energy had a search for lower electronic states. rev-vdW-DF2's also tested for a magnet, and the other methods have spin only where it found one. Wavenumbers are with the slab held still, so by the reduced mass the stretch of a bond to one of its atoms is too low, by up to about half where that atom is much the lighter. Reactants and products are each at their lowest found, and apart, from runs that aren't among those timed here. Atoms count as bonded within 1.22 times the sum of their covalent radii plus 0.1 Å, and hollows of different stacking aren't told apart.", "search": "The learned potential PET-MAD began 18 scans and 40 guesses with the bonds half made, and refined the lowest, which it also tried at 24 other places. Another learned potential climbed from 32 copies of the lowest tops. DFT tried 2 of the lowest paths, and a lower one may exist. Moves between sites and conformers are taken to be faster than the step. One calculator jumped between all these structures, which is the likely cause of any warning on its trajectory's energy.", "known_errors": ["Against 15 barriers of small molecules on Ru, Rh, Ir and NiAl, derived from measurements (three are those of functionals that match molecular beams, one of them RPBE), the mean absolute error was 0.41 eV (46% of the mean size) in rev-vdW-DF2, 0.50 (55%) in r²SCAN+rVV10, 0.35 (39%) in optB88-vdW and 0.16 (18%) in RPBE. On average rev-vdW-DF2 put the 7 from the gas 0.56 eV (77%) too low, the 5 splittings on the surface 0.29 eV (31%) too low and the 3 recombinations 0.28 eV (22%) too high. In rev-vdW-DF2, 29 differences between them of over 0.2 eV (0.87 on average) were 58% off, and 86% had the right sign. So rev-vdW-DF2 missed our pass mark (0.2 eV and 25%, with differences under 50% off and 85% right in sign). RPBE met it. Trends between faces are barely tested. No measured case had a halogen, a precursor or a large ligand, or was on Mo or a silicide.", "A random 162 steps were searched again on PET-MAD alone, about three times as hard and from another seed. In rev-vdW-DF2 its top was over 0.1 eV lower (about 14% of a typical barrier) in 24, and that much higher in 11. Only 10 of the lower ones were converged saddles that lead to the products, and those were at most 0.5 eV lower.", "As a test of the program alone, VASP made r²SCAN+rVV10 single points on the same structures for 1099 steps of smaller fragments without spin. Its barriers differed from our DFT code's by a mean 0.004 eV (0.6% of their mean size), and by at most 0.03."], "outcome": "The top is a saddle that was converged on DFT's forces, with a negative curvature along its mode. DFT relaxations from its two sides gave the structures before and after it. Those could stop at 0.05 eV/Å, so either may be a shelf and no true minimum.", "top_above_the_reactants_eV": {"rev-vdW-DF2": 0.46, "r²SCAN+rVV10": 0.51, "optB88-vdW": 0.54, "RPBE": 0.46, "range": "0.08 eV, 16% of their mean size (0.08 eV without RPBE)"}, "reaction_energy_eV": {"rev-vdW-DF2": -0.27, "r²SCAN+rVV10": -0.27, "optB88-vdW": -0.23, "RPBE": -0.27, "range": "0.04 eV, 15% of their mean size (0.04 eV without RPBE)", "signs": "agree"}, "rates": {"about": "By transition-state theory, at kT/h over the highest in free energy of the top and the two sides, with no tunnelling, diffusion or count of equivalent paths. Where two fragments meet, a constant is per site, and is to be multiplied by both coverages. The adsorbate's atoms vibrate harmonically on a rigid slab, with imaginary modes and those under 50 cm⁻¹ raised to that, which understates the entropy of what is loosely bound.", "°C": [200, 300, 400], "forward": {"rev-vdW-DF2_zero_point_change_to_the_top_eV": -0.16, "rev-vdW-DF2_prefactor_over_the_top_at_300_°C_per_s": "8.7e+12", "log10_rate_constant_per_s": {"rev-vdW-DF2": [9.7, 10.3, 10.8], "r²SCAN+rVV10": [9.2, 9.9, 10.4], "optB88-vdW": [8.8, 9.6, 10.2], "RPBE": [9.7, 10.3, 10.8], "range": [0.9, 0.7, 0.6], "range_without_RPBE": [0.9, 0.7, 0.6]}}, "backward": {"rev-vdW-DF2_zero_point_change_to_the_top_eV": -0.01, "rev-vdW-DF2_prefactor_over_the_top_at_300_°C_per_s": "8.9e+12", "log10_rate_constant_per_s": {"rev-vdW-DF2": [5.2, 6.6, 7.6], "r²SCAN+rVV10": [4.7, 6.2, 7.2], "optB88-vdW": [4.7, 6.2, 7.2], "RPBE": [5.2, 6.6, 7.6], "range": [0.5, 0.4, 0.4], "range_without_RPBE": [0.5, 0.4, 0.4]}}}, "in_rev-vdW-DF2": {"apart": {"cyclo[CCH2CH(O)CHCHCH]*": "O to 3 Mo; C to 1 Mo (×2); C to 2 Mo; C to 3 Mo", "H*": "H to 3 Mo", "cyclo[CCHCH(O)CHCHCH]*": "O to 2 Mo; C to 1 Mo (×2); C to 3 Mo; C to 2 Mo (×2)"}, "along_the_path": {"before": {"eV_against_the_top_on_the_structures_mesh": -0.37, "parting_C11–H13_Å": 1.13, "bonded": "O to 2 Mo; C to 2 Mo (×2); C to 1 Mo (×2); C to 3 Mo"}, "top": {"eV_against_the_top_on_the_structures_mesh": 0.0, "parting_C11–H13_Å": 1.56, "bonded": "O to 2 Mo; C to 2 Mo (×2); C to 1 Mo (×2); C to 3 Mo; H to 1 Mo"}, "after": {"eV_against_the_top_on_the_structures_mesh": -0.48, "parting_C11–H13_Å": 2.41, "bonded": "O to 2 Mo; C to 2 Mo (×2); C to 1 Mo (×2); C to 3 Mo; H to 3 Mo"}}, "at_the_top": {"bonds_to_the_slab_Å": {"O1–Mo(s)": [2.12, 2.13], "C4–Mo(s)": [2.36, 2.6], "C6–Mo(s)": [2.25], "C8–Mo(s)": [2.2, 2.6], "C10–Mo(s)": [2.21, 2.22, 2.43], "C11–Mo(s)": [2.27], "H13–Mo(s)": [1.82]}, "own_bonds_Å": {"O1–C2": 1.49, "C2–C4": 1.53, "C4–C6": 1.45, "C6–C8": 1.44, "C8–C10": 1.47, "C2–C11": 1.51, "C10–C11": 1.5}, "bader_charge_e": -1.98, "bader_charges_e": {"O1": -1.04, "C2": 0.42, "C4": -0.26, "C6": -0.15, "C8": -0.24, "C10": -0.56, "C11": -0.14}, "work_function_eV": {"clean": 4.84, "with_it": 4.17}, "d_band_centre_of_the_bonded_atoms_when_clean_eV": -0.21, "largest_move_of_a_slab_atom_Å": 0.22, "wavenumbers_cm-1": "1008i 149 173 204 299 339 360 404 441 454 504 527 539 599 667 765 776 790 815 826 896 935 965 1014 1031 1086 1113 1190 1228 1236 1266 1321 1339 1668 2755 2910 2978 2985 3052", "structure_Å": "O1 0.00 0.00 1.71; C2 0.50 -1.13 2.54; H3 0.31 -0.82 3.59; C4 1.99 -1.20 2.22; H5 2.53 -0.30 2.55; C6 2.74 -2.43 2.39; H7 3.74 -2.45 2.84; C8 2.08 -3.63 1.96; H9 2.51 -4.63 2.21; C10 0.67 -3.48 1.56; C11 -0.19 -2.44 2.22; H12 -0.86 -2.82 3.00; H13 -1.49 -2.03 1.45; Mo(s) -1.40 0.17 0.11; Mo(s) 1.36 0.17 0.10; Mo(s) 2.31 -2.35 0.18; Mo(s) 3.18 -5.00 0.04; Mo(s) 0.37 -5.04 0.03; Mo(s) -0.54 -2.50 -0.02"}}, "run_times": ["a search for a fragment's poses with the learned potential PET-MAD (77 atoms): 379 s on 16 vCPUs (AMD EPYC).", "a search for a step's saddles with the learned potential PET-MAD (77 atoms): 641 s on 16 vCPUs (AMD EPYC).", "rev-vdW-DF2 search for a saddle and its ends in our DFT code, with the learned potential PET-MAD choosing the steps (77 atoms): 709 s on 16 vCPUs (AMD EPYC).", "rev-vdW-DF2 relaxation of a slab in our DFT code (64 atoms): 29 s on 16 vCPUs (AMD EPYC).", "rev-vdW-DF2 single point on a slab in our DFT code, with a search for lower electronic states, 3 runs (64 to 77 atoms): 19 to 368 s each on 16 vCPUs (AMD EPYC).", "r²SCAN+rVV10 single point on a slab in our DFT code, with a search for lower electronic states, 2 runs (64 to 77 atoms): 123 to 231 s each on 16 vCPUs (AMD EPYC).", "optB88-vdW single point on a slab in our DFT code, with a search for lower electronic states, 2 runs (64 to 77 atoms): 37 to 72 s each on 16 vCPUs (AMD EPYC).", "RPBE single point on a slab in our DFT code, with a search for lower electronic states, 2 runs (64 to 77 atoms): 32 to 57 s each on 16 vCPUs (AMD EPYC).", "searches for saddles and their ends with a learned potential, and not DFT (77 atoms): 19 s on one shared H100.", "rev-vdW-DF2 force constants of an adsorbate by finite differences in our DFT code, 3 runs (77 atoms): 400 to 652 s each on 16 vCPUs (AMD EPYC)."]}